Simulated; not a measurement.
{"formula": "Hf2Pd4Au3", "space_group": "C2/m", "property": "relaxed structure and formation energy", "method": {"name": "r²SCAN", "program": "our DFT code", "known_error": "On alloys and other crystals with few anions or none in our tests, it missed measured formation enthalpies by 0.05 eV per atom and volumes by 1.5% on average. Its competing phases and elements may have used any of our builds. Put on one zero, their energies agreed within 0.13 meV per atom in nine of ten, but about one magnetic run in fifty ended in another state."}, "notes": ["A learned potential took the relaxation's first steps, and DFT finished it. No distortion of lower symmetry was looked for, except any that an order of spins or orbitals brings, so the crystal may be unstable against one.", "The values with spin–orbit coupling rest on a further run, with no atom moved. All the others leave it out. In our tests on six compounds, our DFT code and VASP differed by 0.01 eV per atom on average in the coupling's effect on the formation energy.", "The hull is built from a list of measured and predicted phases of these elements, in the same method. Most of those were relaxed by a learned potential and then loosely by DFT, which in a few left the potential's cell as it was.", "In our tests the cohesive energies of 22 transition metals missed by 0.4 eV per atom on average, and a compound carries its elements' errors in proportion.", "The states at the Fermi level are averaged over about 0.1 eV.", "A label such as Pd1 counts that element's sites, in the structure's order.", "The formation energy is relative to hcp Hf, fcc Pd (ferromagnetic in r²SCAN, unlike the real metal; the moments lower that metal by about 10 meV per Pd atom) and fcc Au.", "Our list of phases has no other structure of this formula, so none was compared."], "values": {"formation_energy_eV_per_atom": -0.674, "energy_above_hull_meV_per_atom": 9, "cohesive_energy_eV_per_atom": 5.05, "band_gap_eV": 0.0, "states_at_fermi_level_per_eV_per_atom": 0.4, "unenhanced_sommerfeld_coefficient_mJ_per_K2_per_mol_of_atoms": 0.95, "density_g_per_cm3": 15.25, "volume_Å3_per_atom": 16.62, "magnetic_order": "none", "formation_energy_with_spin_orbit_eV_per_atom": -0.689, "band_gap_with_spin_orbit_eV": 0.0, "states_at_fermi_level_with_spin_orbit_per_eV_per_atom": 0.39, "dimensions_of_bonding": 3, "is_polar": false, "nearest_neighbours_Å": {"Pd–Au": 2.81, "Hf–Pd": 2.82, "Au–Au": 2.84}, "neighbours": {"Hf": "7 Pd at 2.82 to 2.89 Å and 5 Au (2 at 2.86, 2 at 2.89 and 1 at 2.91 Å) [cuboctahedron]", "Pd1": "6 Au (1 at 2.81, 3 at 2.87 and 2 at 2.91 Å), 3 Hf (2 at 2.82 and 1 at 2.86 Å) and 3 Pd (2 at 2.86 and 1 at 3.02 Å) [cuboctahedron]", "Pd2": "4 Au (2 at 2.83, 1 at 2.87 and 1 at 2.88 Å), 4 Hf (3 at 2.84 and 1 at 2.89 Å) and 4 Pd (2 at 2.85 and 2 at 2.86 Å) [cuboctahedron]", "Au1": "8 Pd (2 at 2.81, 4 at 2.83 and 2 at 2.87 Å) and 4 Hf at 2.89 Å [cuboctahedron]", "Au2": "3 Au (1 at 2.84 and 2 at 2.88 Å), 3 Hf (2 at 2.86 and 1 at 2.91 Å) and 6 Pd (3 at 2.87, 1 at 2.88 and 2 at 2.91 Å) [cuboctahedron]"}, "lowest_mixture_of_other_formulas": [{"formula": "HfPdAu2", "space_group": "Pmmn", "share_of_atoms": 0.444, "formation_energy_eV_per_atom": -0.648, "structure_is_from": "OQMD"}, {"formula": "HfPd3Au2", "space_group": "Cmmm", "share_of_atoms": 0.333, "formation_energy_eV_per_atom": -0.599, "structure_is_by_analogy": true}, {"formula": "HfPd3", "space_group": "P6_3/mmc", "share_of_atoms": 0.222, "formation_energy_eV_per_atom": -0.881, "structure_is_from": "the Materials Project"}], "energy_above_that_mixture_meV_per_atom": 9}, "structure": {"cell": {"a": 9.009, "b": 4.031, "c": 8.632, "beta": 107.39}, "sites": [["Hf", "4i", 0.3304, 0, 0.7776], ["Pd", "4i", 0.0017, 0, 0.3255], ["Pd", "4i", 0.3333, 0, 0.1076], ["Au", "2a", 0, 0, 0], ["Au", "4i", 0.3349, 0, 0.4423]], "relaxed_in": "r²SCAN", "before_relaxation": {"source": "a calculated one from the Alexandria database", "space_group": "C2/m", "cell": {"a": 9.088, "b": 4.06, "c": 8.709, "beta": 107.55}, "sites": [["Hf", "4i", 0.3308, 0, 0.778], ["Pd", "4i", 0.0017, 0, 0.3253], ["Pd", "4i", 0.3331, 0, 0.1077], ["Au", "2a", 0, 0, 0], ["Au", "4i", 0.3346, 0, 0.4421]]}}, "notes_on_the_results": {"notes": ["No lower state came from starting with parallel or opposed spins."]}, "run_times": {"relaxation_and_ground_state": ["The learned potential PET-MAD, first guess at the structure, which DFT may not use (9 atoms): 12 s on 4 vCPUs (Intel Xeon).", "Our DFT code, r²SCAN single point, 3 runs (9 atoms): from 15 s (288 k-points, light settings) to 18 s (240 k-points, light settings) on 4 vCPUs (AMD EPYC), summing to 50 s.", "Our DFT code, r²SCAN single point, 9 runs: from 9 s (9 atoms, 240 k-points, spin-polarised, light settings) to 44 s (18 atoms, 144 k-points, spin-polarised, light settings) on 16 vCPUs (AMD EPYC), summing to 2.7 min.", "Our DFT code, r²SCAN relaxation (9 atoms, 240 k-points, 5 steps): 11 s on 16 vCPUs (AMD EPYC).", "Our DFT code, r²SCAN single point with band energies (9 atoms, 300 k-points, bands at 432 k-points): 19 s on 16 vCPUs (AMD EPYC).", "Our DFT code, r²SCAN single point with density of states (9 atoms, 144 k-points, 1,152-point k-mesh for the density of states): 18 s on 16 vCPUs (AMD EPYC).", "Our DFT code, r²SCAN+SOC single point with density of states (9 atoms, 144 k-points, 1,152-point k-mesh for the density of states): 43 s on 16 vCPUs (AMD EPYC).", "Together these used 72 vCPU-minutes."]}}